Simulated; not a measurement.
{"formula": "BaZnSi", "space_group": "P6_3/mmc", "property": "plasma frequency and Fermi velocity", "method": {"name": "r²SCAN", "program": "The DFT code and BoltzTraP2 26.3.1", "known_error": "In our tests on 28 metals, its plasma frequencies missed the measured ones by 13% in the median and were mostly too high, most of all in the magnets Fe and FeSn, at 1.7 and 2.6 times the measured."}, "notes": ["BoltzTraP2 interpolated the bands from 108 irreducible k-points. The sums over the Fermi surface are at 300 K, without spin–orbit coupling. The plasma frequency is Drude's, unscreened. All electrons are taken to have one mean free path λ, which isn't calculated. Correlations that make electrons heavier are left out."], "values": {"plasma_frequency_eV": 2.05, "rms_fermi_velocity_1e5_m_per_s": 4.6, "resistivity_times_mean_free_path_1e-16_ohm_m2": 55.5, "lowest_plasma_frequency_eV": 1.24, "highest_plasma_frequency_eV": 2.36, "resistivity_times_mean_free_path_along_best_axis_1e-16_ohm_m2": 43.1, "resistivity_times_mean_free_path_along_worst_axis_1e-16_ohm_m2": 131}, "structure": {"cell": {"a": 4.349, "c": 9.848}, "sites": [["Ba", "2a", 0, 0, 0], ["Zn", "2c", "1/3", "2/3", 0.25], ["Si", "2d", "1/3", "2/3", 0.75]], "relaxed_in": "r²SCAN", "starting_structure": "a measured one from the Crystallography Open Database"}, "ground_state": {"method": "r²SCAN", "program": "dft", "energy_above_hull_meV_per_atom": 0, "magnetic_order": "none"}, "notes_on_the_results": {"notes": ["The plasma frequency is 2.36 eV in the ab plane and 1.24 along c, with a root mean square of 2.05.", "The resistivity times λ is 43.1 × 10⁻¹⁶ Ω m² in the ab plane and 131 along c, with a harmonic mean of 55.5."]}, "run_times": {"this_property": ["r²SCAN single point with band energies, 2 runs (6 atoms, 324 k-points): 7 s (bands at 48 k-points) and 9 s (bands at 108 k-points) on 4 vCPUs (AMD EPYC).", "r²SCAN single point with band energies (6 atoms, 324 k-points, bands at 320 k-points): 13 s on 16 vCPUs (Intel Xeon).", "BoltzTraP2, band interpolation and Boltzmann transport, 2 runs (6 atoms, 6 bands): 4 s (48 irreducible k-points) and 4 s (108 irreducible k-points) on 4 vCPUs (Intel Xeon).", "Together these used 5.1 vCPU-minutes."]}}